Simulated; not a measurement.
{"formula": "PdPt3Cu2", "space_group": "P-3m1", "property": "magnetic moments under pressure", "method": {"name": "r²SCAN, from cells of slightly less and more volume with the shape and atoms relaxed, at 0 K", "program": "dft", "known_error": "In our tests of r²SCAN on three strongly magnetic metals, the net moment's fall with pressure was within 12% of the measured one in two of them, but three times too small in YFe₂, and in 29 crystals whose d ln m/d ln V was 1 or more, another meta-GGA found no magnetic order in half, and typically differed by a factor of two in the rest."}, "notes": ["The values leave out spin–orbit coupling."], "caution": "The crystal's structure or ground state is in some doubt; see the notes after the results.", "values": {"log_moment_slope_with_log_volume": 0.9, "hydrostatic_bulk_modulus_GPa": 219}, "structure": {"cell": {"a": 2.727, "c": 13.155}, "sites": [["Pd", "1a", 0, 0, 0], ["Pt", "1b", 0, 0, 0.5], ["Pt", "2d", "1/3", "2/3", 0.1785], ["Cu", "2d", "1/3", "2/3", 0.6614]], "relaxed_in": "r²SCAN", "starting_structure": "a calculated one from the Open Quantum Materials Database"}, "ground_state": {"method": "r²SCAN", "program": "dft", "energy_above_hull_meV_per_atom": 7, "magnetic_order": "ferromagnetic", "kind_of_order_is_decided_in_this_method": false}, "notes_on_the_results": {"notes": ["With 2% less and more volume (steps of 0.02 in ln V), and the shape and atoms relaxed, in the same magnetic order, the pressure changes by +4.61 and −4.13 GPa, which is a bulk modulus of 219 GPa. Each 1% of volume changes a by 0.30% and c by 0.40%.", "The integral of the spin density's size, which is 0.10 μB per atom, changes by −1.88% when squeezed and by +1.70% when stretched, so d ln m/d ln V is 0.90. The net moment changes by −0.008 and +0.007 μB per formula unit.", "The remaining notes are on the crystal's structure and ground state.", "The magnetic order is undecided, since the lowest states are too close to rank with confidence. DFT often gives a metal weak moments that the real one lacks, so this one's may not be real."]}, "run_times": {"this_property": ["r²SCAN relaxation in a fixed cell, 5 runs (6 atoms, 972 k-points, spin-polarised): from 12 s (1 step) to 16 s (3 steps) on 16 vCPUs (AMD EPYC), summing to 71 s."]}}